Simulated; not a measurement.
{"series": "Crystals in Fm-3m with 1 Lu and 1 X in the primitive cell: Hall coefficients", "what_changes": "the element X, and at times its site or the structure's type", "about": "These values are gathered from the members' own records, and the series may have further members that aren't given here. A pair of members is compared in the methods that have both. The methods disagree on it if two put it in opposite orders, each by more than any stated margin, and it's otherwise too close to tell if one is within that margin. Signs are counted likewise. A percentage is null where the mean size is within the margin. Agreement between methods doesn't show that they're right.", "quantities": [{"quantity": "the mean weak-field Hall coefficient at 295 K, for equal mean free paths, in 1e-10 m³/C", "methods_and_checks": ["Plane-wave PAW DFT, on perfect crystals at zero pressure, some of which may really be disordered, or stable only at another pressure or temperature. The main method is r²SCAN. Every method takes the main one's 0 K lattice. The transport is semiclassical, and the scattering isn't calculated: all states are assumed to have equal paths. The mean is a third of the Hall tensor's trace, and is negative for electrons. Our Hall coefficients missed their lab check, which was fixed beforehand for equal paths. In 15 nonmagnetic compounds at room temperature, two of them silicides and none an aluminide, the main method's differed from the measured ones by a median 59%, with one sign wrong, and 5 of 14 elements' signs were wrong too. For equal times the compounds' differed by 57%, with no sign wrong. With the phonons' own scattering they differed by 39%, with no sign wrong, in the 14 that gave a value. Most of the measurements are of films or were read off figures, and three doubtful ones were left out. Other studies of three of our worst misses, which we looked for only afterwards, differ from those used by up to tenfold and lie nearer to ours, so these figures may overstate our errors up to twofold."], "members": [{"member": "LuS (Fm-3m)", "r²SCAN": -1.9, "PBEsol": -1.83, "LAK": -1.91, "HSE06": -1.9, "r²SCAN with spin–orbit coupling": -1.84}, {"member": "LuTe (Fm-3m)", "note": "Dispersion may matter to its structure, and was left out, so any weakly bound layers or chains may lie too far apart. Its lattice has imaginary harmonic phonons at 295 K in r²SCAN, PBEsol and RPBE, of up to 4.8i meV. Whether the real crystal keeps this structure wasn't calculated. In r²SCAN, PBEsol and RPBE the program warned that its phonons hadn't converged with their meshes.", "r²SCAN": -2.69, "PBEsol": -2.58, "LAK": -2.7, "HSE06": -2.61, "r²SCAN with spin–orbit coupling": -2.53}, {"member": "LuBi (Fm-3m)", "note": "Dispersion may matter to its structure, and was left out, so any weakly bound layers or chains may lie too far apart. The mean Hall coefficient's sign depends on the scattering: r²SCAN's for equal paths is the opposite of that for equal times and the phonons' own scattering in r²SCAN, PBEsol and RPBE, and so may be wrong. In r²SCAN its bands' parts of the mean Hall coefficient for equal paths nearly cancel, so unequal scattering could change even its sign.", "r²SCAN": -10.4, "PBEsol": -6.7, "LAK": -8.71, "HSE06": -12.0, "r²SCAN with spin–orbit coupling": -11.9}], "agreement": {"margin": 0.05, "all methods": {"on_each_member's_sign": {"agree": 3, "disagree": 0}, "on_each_pair's_order": {"agree": 3, "disagree": 0}}, "PBEsol against r²SCAN": {"on_each_member's_sign": {"agree": 3, "disagree": 0}, "on_each_pair's_order": {"agree": 3, "disagree": 0}, "mean_difference": 1.29, "mean_absolute_difference_as_percent_of_the_mean_size": 25.9, "mean_absolute_difference_in_changes_between_members_as_percent_of_their_mean_size": 42.7}, "LAK against r²SCAN": {"on_each_member's_sign": {"agree": 3, "disagree": 0}, "on_each_pair's_order": {"agree": 3, "disagree": 0}, "mean_difference": 0.557, "mean_absolute_difference_as_percent_of_the_mean_size": 11.4, "mean_absolute_difference_in_changes_between_members_as_percent_of_their_mean_size": 20.0}, "HSE06 against r²SCAN": {"on_each_member's_sign": {"agree": 3, "disagree": 0}, "on_each_pair's_order": {"agree": 3, "disagree": 0}, "mean_difference": -0.507, "mean_absolute_difference_as_percent_of_the_mean_size": 11.2, "mean_absolute_difference_in_changes_between_members_as_percent_of_their_mean_size": 19.8}, "r²SCAN with spin–orbit coupling against r²SCAN": {"on_each_member's_sign": {"agree": 3, "disagree": 0}, "on_each_pair's_order": {"agree": 3, "disagree": 0}, "mean_difference": -0.427, "mean_absolute_difference_as_percent_of_the_mean_size": 11.5, "mean_absolute_difference_in_changes_between_members_as_percent_of_their_mean_size": 19.5}}}, {"quantity": "the mean weak-field Hall coefficient at 295 K, for equal relaxation times, in 1e-10 m³/C", "methods_and_checks": ["Plane-wave PAW DFT, on perfect crystals at zero pressure, some of which may really be disordered, or stable only at another pressure or temperature. The main method is r²SCAN. Every method takes the main one's 0 K lattice. The transport is semiclassical, and the scattering isn't calculated: all states are assumed to have equal times. The mean is a third of the Hall tensor's trace, and is negative for electrons. Our Hall coefficients missed their lab check, which was fixed beforehand for equal paths. In 15 nonmagnetic compounds at room temperature, two of them silicides and none an aluminide, the main method's differed from the measured ones by a median 59%, with one sign wrong, and 5 of 14 elements' signs were wrong too. For equal times the compounds' differed by 57%, with no sign wrong. With the phonons' own scattering they differed by 39%, with no sign wrong, in the 14 that gave a value. Most of the measurements are of films or were read off figures, and three doubtful ones were left out. Other studies of three of our worst misses, which we looked for only afterwards, differ from those used by up to tenfold and lie nearer to ours, so these figures may overstate our errors up to twofold."], "members": [{"member": "LuS (Fm-3m)", "r²SCAN": -1.96, "PBEsol": -1.9, "LAK": -1.99, "HSE06": -1.98, "r²SCAN with spin–orbit coupling": -1.95}, {"member": "LuTe (Fm-3m)", "note": "Dispersion may matter to its structure, and was left out, so any weakly bound layers or chains may lie too far apart. Its lattice has imaginary harmonic phonons at 295 K in r²SCAN, PBEsol and RPBE, of up to 4.8i meV. Whether the real crystal keeps this structure wasn't calculated. In r²SCAN, PBEsol and RPBE the program warned that its phonons hadn't converged with their meshes.", "r²SCAN": -2.45, "PBEsol": -2.27, "LAK": -2.44, "HSE06": -2.35, "r²SCAN with spin–orbit coupling": -2.44}, {"member": "LuBi (Fm-3m)", "note": "Dispersion may matter to its structure, and was left out, so any weakly bound layers or chains may lie too far apart. The mean Hall coefficient's sign depends on the scattering: r²SCAN's for equal paths is the opposite of that for equal times and the phonons' own scattering in r²SCAN, PBEsol and RPBE, and so may be wrong. In r²SCAN its bands' parts of the mean Hall coefficient for equal paths nearly cancel, so unequal scattering could change even its sign.", "r²SCAN": 21.6, "PBEsol": 10.8, "LAK": 16.7, "HSE06": 23.7, "r²SCAN with spin–orbit coupling": 7.53}], "agreement": {"margin": 0.05, "all methods": {"on_each_member's_sign": {"agree": 3, "disagree": 0}, "on_each_pair's_order": {"agree": 3, "disagree": 0}}, "PBEsol against r²SCAN": {"on_each_member's_sign": {"agree": 3, "disagree": 0}, "on_each_pair's_order": {"agree": 3, "disagree": 0}, "mean_difference": -3.52, "mean_absolute_difference_as_percent_of_the_mean_size": 42.4, "mean_absolute_difference_in_changes_between_members_as_percent_of_their_mean_size": 45.7}, "LAK against r²SCAN": {"on_each_member's_sign": {"agree": 3, "disagree": 0}, "on_each_pair's_order": {"agree": 3, "disagree": 0}, "mean_difference": -1.64, "mean_absolute_difference_as_percent_of_the_mean_size": 19.0, "mean_absolute_difference_in_changes_between_members_as_percent_of_their_mean_size": 20.4}, "HSE06 against r²SCAN": {"on_each_member's_sign": {"agree": 3, "disagree": 0}, "on_each_pair's_order": {"agree": 3, "disagree": 0}, "mean_difference": 0.727, "mean_absolute_difference_as_percent_of_the_mean_size": 8.5, "mean_absolute_difference_in_changes_between_members_as_percent_of_their_mean_size": 8.8}, "r²SCAN with spin–orbit coupling against r²SCAN": {"on_each_member's_sign": {"agree": 3, "disagree": 0}, "on_each_pair's_order": {"agree": 3, "disagree": 0}, "mean_difference": -4.68, "mean_absolute_difference_as_percent_of_the_mean_size": 54.2, "mean_absolute_difference_in_changes_between_members_as_percent_of_their_mean_size": 58.5}}}, {"quantity": "the mean weak-field Hall coefficient at 295 K, for the phonons' own scattering, in 1e-10 m³/C", "methods_and_checks": ["Plane-wave PAW DFT, on perfect crystals at zero pressure, some of which may really be disordered, or stable only at another pressure or temperature. The main method is r²SCAN. The linearised Boltzmann equation was solved at 295 K, at each functional's own 0 K lattice and without spin–orbit coupling, with harmonic phonons and their couplings from density-functional perturbation theory. It leaves out thermal expansion, anharmonicity, defects and all other scattering. The mean is a third of the Hall tensor's trace, and is negative for electrons. Our Hall coefficients missed their lab check, which was fixed beforehand for equal paths. In 15 nonmagnetic compounds at room temperature, two of them silicides and none an aluminide, the main method's differed from the measured ones by a median 59%, with one sign wrong, and 5 of 14 elements' signs were wrong too. For equal times the compounds' differed by 57%, with no sign wrong. With the phonons' own scattering they differed by 39%, with no sign wrong, in the 14 that gave a value. Most of the measurements are of films or were read off figures, and three doubtful ones were left out. Other studies of three of our worst misses, which we looked for only afterwards, differ from those used by up to tenfold and lie nearer to ours, so these figures may overstate our errors up to twofold."], "members": [{"member": "LuS (Fm-3m)", "note": "In r²SCAN and RPBE the program warned that its phonons hadn't converged with their meshes.", "r²SCAN": -2.07, "PBEsol": -1.98, "RPBE": -2.06}, {"member": "LuTe (Fm-3m)", "note": "Dispersion may matter to its structure, and was left out, so any weakly bound layers or chains may lie too far apart. Its lattice has imaginary harmonic phonons at 295 K in r²SCAN, PBEsol and RPBE, of up to 4.8i meV. Whether the real crystal keeps this structure wasn't calculated. In r²SCAN, PBEsol and RPBE the program warned that its phonons hadn't converged with their meshes. There's no value in r²SCAN, PBEsol and RPBE."}, {"member": "LuBi (Fm-3m)", "note": "Dispersion may matter to its structure, and was left out, so any weakly bound layers or chains may lie too far apart.", "r²SCAN": 15.2, "PBEsol": 14.8, "RPBE": 20.7}], "agreement": {"margin": 0.05, "all methods": {"on_each_member's_sign": {"agree": 2, "disagree": 0}, "on_each_pair's_order": {"agree": 1, "disagree": 0}}, "PBEsol against r²SCAN": {"on_each_member's_sign": {"agree": 2, "disagree": 0}, "on_each_pair's_order": {"agree": 1, "disagree": 0}, "mean_difference": -0.155, "mean_absolute_difference_as_percent_of_the_mean_size": 2.8, "mean_absolute_difference_in_changes_between_members_as_percent_of_their_mean_size": 2.8}, "RPBE against r²SCAN": {"on_each_member's_sign": {"agree": 2, "disagree": 0}, "on_each_pair's_order": {"agree": 1, "disagree": 0}, "mean_difference": 2.75, "mean_absolute_difference_as_percent_of_the_mean_size": 31.9, "mean_absolute_difference_in_changes_between_members_as_percent_of_their_mean_size": 31.8}}}, {"quantity": "the transverse magnetoresistance at 295 K, in 10 T and for a path of 10 nm, in %", "methods_and_checks": ["Plane-wave PAW DFT, on perfect crystals at zero pressure, some of which may really be disordered, or stable only at another pressure or temperature. The main method is r²SCAN. Every method takes the main one's 0 K lattice. The transport is semiclassical, and the scattering isn't calculated: all states are assumed to have equal paths. It's a mean over three axes at right angles, and has no lab check."], "members": [{"member": "LuS (Fm-3m)", "r²SCAN": 0.56, "PBEsol": 0.59, "LAK": 0.54, "HSE06": 0.52, "r²SCAN with spin–orbit coupling": 0.46}, {"member": "LuTe (Fm-3m)", "note": "Dispersion may matter to its structure, and was left out, so any weakly bound layers or chains may lie too far apart. Its lattice has imaginary harmonic phonons at 295 K in r²SCAN, PBEsol and RPBE, of up to 4.8i meV. Whether the real crystal keeps this structure wasn't calculated. In r²SCAN, PBEsol and RPBE the program warned that its phonons hadn't converged with their meshes.", "r²SCAN": 0.81, "PBEsol": 0.86, "LAK": 0.8, "HSE06": 0.82, "r²SCAN with spin–orbit coupling": 0.54}, {"member": "LuBi (Fm-3m)", "note": "Dispersion may matter to its structure, and was left out, so any weakly bound layers or chains may lie too far apart.", "r²SCAN": 1.6, "PBEsol": 1.4, "LAK": 1.5, "HSE06": 1.7, "r²SCAN with spin–orbit coupling": 1.2}], "agreement": {"margin": 0.01, "all methods": {"on_each_member's_sign": {"agree": 3, "disagree": 0}, "on_each_pair's_order": {"agree": 3, "disagree": 0}}, "PBEsol against r²SCAN": {"on_each_member's_sign": {"agree": 3, "disagree": 0}, "on_each_pair's_order": {"agree": 3, "disagree": 0}, "mean_difference": -0.04, "mean_absolute_difference_as_percent_of_the_mean_size": 9.4, "mean_absolute_difference_in_changes_between_members_as_percent_of_their_mean_size": 24.0}, "LAK against r²SCAN": {"on_each_member's_sign": {"agree": 3, "disagree": 0}, "on_each_pair's_order": {"agree": 3, "disagree": 0}, "mean_difference": -0.0433, "mean_absolute_difference_as_percent_of_the_mean_size": 4.4, "mean_absolute_difference_in_changes_between_members_as_percent_of_their_mean_size": 8.7}, "HSE06 against r²SCAN": {"on_each_member's_sign": {"agree": 3, "disagree": 0}, "on_each_pair's_order": {"agree": 3, "disagree": 0}, "mean_difference": 0.0233, "mean_absolute_difference_as_percent_of_the_mean_size": 5.1, "mean_absolute_difference_in_changes_between_members_as_percent_of_their_mean_size": 13.5}, "r²SCAN with spin–orbit coupling against r²SCAN": {"on_each_member's_sign": {"agree": 3, "disagree": 0}, "on_each_pair's_order": {"agree": 3, "disagree": 0}, "mean_difference": -0.257, "mean_absolute_difference_as_percent_of_the_mean_size": 25.9, "mean_absolute_difference_in_changes_between_members_as_percent_of_their_mean_size": 28.8}}}]}